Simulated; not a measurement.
{"step": "CF3C(O)2CC(CF3)O* → CC(CF3)O* + CF3C(O)O*", "face": "Ir(100)", "about": "Part of a network of reactions for the thermal atomic layer deposition of Ir on itself. The slab was cut from the crystal at rev-vdW-DF2's lattice (a = 3.859 Å), and is 7.7 Å thick, with its lowest 60% of atoms held. In rev-vdW-DF2 its surface energy is 22% above that of the lowest face that was tried, (111). In rev-vdW-DF2's tests of this slab with Cl, CO and an adatom, a finer k-mesh than the energies' moved an energy of adsorption by up to 0.009 eV (0.5%), a wider cell (where the site was the same) by 0.02 eV (0.9%), and more held layers by 0.06 eV (3.3%), where the percentages are of those energies' mean size. This face is as it was cut. A real clean Ir(100) takes on a denser, nearly hexagonal top layer, which many adsorbates undo, and which wasn't calculated.", "method": "Plane-wave PAW DFT in our DFT code. rev-vdW-DF2 made the structures and vibrations, from starts that learned potentials proposed, and r²SCAN+rVV10, optB88-vdW and RPBE are single points on those structures. optB88-vdW is close kin to rev-vdW-DF2, so their agreement shows little, and RPBE has no dispersion, so it binds large fragments too weakly. A star marks what is adsorbed. Each fragment is alone in its cell on a clean face, where a film that grows is crowded and rough. Energies are electronic, with no zero-point energy unless they say so. The slab is Ir125, with its lowest 75 atoms held, in a cell of 1.86 nm² by 25 Å, with a dipole correction. Its k-mesh is 2×2 shifted for structures and 3×3 shifted for energies, which are extrapolated from a Gaussian smearing of 0.2 eV. Each energy had a search for lower electronic states. rev-vdW-DF2's also tested for a magnet, and the other methods have spin only where it found one. Wavenumbers are with the slab held still, so by the reduced mass the stretch of a bond to one of its atoms is too low, by up to about half where that atom is much the lighter. Reactants and products are each at their lowest found, and apart, from runs that aren't among those timed here. Atoms count as bonded within 1.22 times the sum of their covalent radii plus 0.1 Å, and hollows of different stacking aren't told apart.", "search": "The learned potential PET-MAD began 18 scans and 40 guesses with the bonds half made, and refined the lowest, which it also tried at 24 other places. Another learned potential climbed from 32 copies of the lowest tops. DFT tried 2 of the lowest paths, and a lower one may exist. Moves between sites and conformers are taken to be faster than the step. One calculator jumped between all these structures, which is the likely cause of any warning on its trajectory's energy.", "known_errors": ["Against 15 barriers of small molecules on Ru, Rh, Ir and NiAl, derived from measurements (three are those of functionals that match molecular beams, one of them RPBE), the mean absolute error was 0.41 eV (46% of the mean size) in rev-vdW-DF2, 0.50 (55%) in r²SCAN+rVV10, 0.35 (39%) in optB88-vdW and 0.16 (18%) in RPBE. On average rev-vdW-DF2 put the 7 from the gas 0.56 eV (77%) too low, the 5 splittings on the surface 0.29 eV (31%) too low and the 3 recombinations 0.28 eV (22%) too high. In rev-vdW-DF2, 29 differences between them of over 0.2 eV (0.87 on average) were 58% off, and 86% had the right sign. So rev-vdW-DF2 missed our pass mark (0.2 eV and 25%, with differences under 50% off and 85% right in sign). RPBE met it. Trends between faces are barely tested. No measured case had a halogen, a precursor or a large ligand, or was on Mo or a silicide.", "A random 162 steps were searched again on PET-MAD alone, about three times as hard and from another seed. In rev-vdW-DF2 its top was over 0.1 eV lower (about 14% of a typical barrier) in 24, and that much higher in 11. Only 10 of the lower ones were converged saddles that lead to the products, and those were at most 0.5 eV lower.", "As a test of the program alone, VASP made r²SCAN+rVV10 single points on the same structures for 1099 steps of smaller fragments without spin. Its barriers differed from our DFT code's by a mean 0.004 eV (0.6% of their mean size), and by at most 0.03."], "outcome": "The top is a saddle that was converged on DFT's forces, with a negative curvature along its mode. DFT relaxations from its two sides gave the structures before and after it. Those could stop at 0.05 eV/Å, so either may be a shelf and no true minimum.", "top_above_the_reactants_eV": {"rev-vdW-DF2": 0.45, "r²SCAN+rVV10": 0.53, "optB88-vdW": 0.43, "RPBE": 0.3, "range": "0.23 eV, 54% of their mean size (0.10 eV without RPBE)"}, "reaction_energy_eV": {"rev-vdW-DF2": -0.62, "r²SCAN+rVV10": -0.47, "optB88-vdW": -0.63, "RPBE": -1.3, "range": "0.83 eV, 110% of their mean size (0.16 eV without RPBE)", "signs": "agree"}, "rates": {"about": "By transition-state theory, at kT/h over the highest in free energy of the top and the two sides, with no tunnelling, diffusion or count of equivalent paths. Where two fragments meet, a constant is per site, and is to be multiplied by both coverages. The adsorbate's atoms vibrate harmonically on a rigid slab, with imaginary modes and those under 50 cm⁻¹ raised to that, which understates the entropy of what is loosely bound.", "°C": [200, 300, 400], "forward": {"rev-vdW-DF2_zero_point_change_to_the_top_eV": -0.05, "rev-vdW-DF2_prefactor_over_the_top_at_300_°C_per_s": "1.2e+13", "log10_rate_constant_per_s": {"rev-vdW-DF2": [8.8, 9.6, 10.2], "r²SCAN+rVV10": [7.9, 8.8, 9.5], "optB88-vdW": [9.0, 9.8, 10.3], "RPBE": [10.4, 10.9, 11.3], "range": [2.5, 2.1, 1.8], "range_without_RPBE": [1.1, 1.0, 0.8]}}, "backward": {"rev-vdW-DF2_zero_point_change_to_the_top_eV": -0.03, "rev-vdW-DF2_prefactor_over_the_top_at_300_°C_per_s": "2.0e+11", "log10_rate_constant_per_s": {"rev-vdW-DF2": [0.2, 2.1, 3.5], "r²SCAN+rVV10": [1.0, 2.7, 4.0], "optB88-vdW": [0.3, 2.2, 3.6], "RPBE": [-5.4, -2.5, -0.5], "range": [6.4, 5.2, 4.5], "range_without_RPBE": [0.8, 0.6, 0.5]}}}, "in_rev-vdW-DF2": {"apart": {"CF3C(O)2CC(CF3)O*": "O to 2 Ir (×2); C to 1 Ir; C to 2 Ir; O to 1 Ir", "CC(CF3)O*": "C to 3 Ir; C to 1 Ir; O to 1 Ir", "CF3C(O)O*": "O to 1 Ir (×2)"}, "along_the_path": {"before": {"eV_against_the_top_on_the_structures_mesh": -0.33, "parting_C3–C4_Å": 1.6, "bonded": "O to 2 Ir; C to 1 Ir; C to 2 Ir; O to 1 Ir (×2)"}, "top": {"eV_against_the_top_on_the_structures_mesh": 0.0, "parting_C3–C4_Å": 2.11, "bonded": "O to 2 Ir; C to 1 Ir; C to 2 Ir; O to 1 Ir (×2)"}, "after": {"eV_against_the_top_on_the_structures_mesh": -0.77, "parting_C3–C4_Å": 3.31, "bonded": "O to 2 Ir; C to 1 Ir; C to 2 Ir; O to 1 Ir (×2)"}}, "at_the_top": {"bonds_to_the_slab_Å": {"O1–Ir(s)": [2.11, 2.18], "C2–Ir(s)": [2.3], "C3–Ir(s)": [2.0, 2.1], "O5–Ir(s)": [2.02], "O6–Ir(s)": [1.98]}, "own_bonds_Å": {"O1–C2": 1.39, "C2–C3": 1.43, "C4–O5": 1.31, "C4–O6": 1.32, "C4–C7": 1.56, "C7–F8": 1.34, "C7–F9": 1.35, "C7–F10": 1.35, "C2–C11": 1.54, "C11–F12": 1.34, "C11–F13": 1.35, "C11–F14": 1.35}, "bader_charge_e": -1.54, "bader_charges_e": {"O1": -0.93, "C2": 0.43, "C3": -0.29, "C4": 1.37, "O5": -1.0, "O6": -1.0, "C7": 1.81, "F8": -0.62, "F9": -0.62, "F10": -0.61, "C11": 1.8, "F12": -0.63, "F13": -0.61, "F14": -0.63}, "work_function_eV": {"clean": 5.81, "with_it": 6.13}, "d_band_centre_of_the_bonded_atoms_when_clean_eV": -2.03, "largest_move_of_a_slab_atom_Å": 0.12, "wavenumbers_cm-1": "368i 49 58 65 69 88 126 158 162 169 198 201 239 289 329 347 370 400 448 457 500 511 517 531 577 610 626 648 668 691 761 806 979 1069 1078 1106 1119 1141 1162 1208 1239 1268", "structure_Å": "O1 0.00 0.00 1.60; C2 -0.51 1.25 1.92; C3 0.18 2.45 1.55; C4 0.17 4.35 2.45; O5 -0.99 4.84 2.06; O6 1.30 4.84 1.99; C7 0.30 4.19 4.00; F8 -0.87 3.88 4.58; F9 1.20 3.24 4.30; F10 0.73 5.35 4.53; C11 -1.47 1.12 3.12; F12 -2.32 2.16 3.19; F13 -0.76 1.06 4.26; F14 -2.21 -0.01 3.04; Ir(s) -1.37 -0.35 0.04; Ir(s) 1.52 -0.30 0.06; Ir(s) -1.33 2.39 0.10; Ir(s) 1.51 2.42 0.06; Ir(s) -1.32 5.17 0.09; Ir(s) 1.52 5.18 0.05"}}, "notes": ["Whatever has over nine atoms other than H is in a wider cell than the rest. Each energy is taken against its own cell's clean slab."], "run_times": ["a search for a fragment's poses with the learned potential PET-MAD (139 atoms): 1,340 s on 16 vCPUs (AMD EPYC).", "a search for a step's saddles with the learned potential PET-MAD (139 atoms): 1,957 s on 16 vCPUs (AMD EPYC).", "rev-vdW-DF2 search for a saddle and its ends in our DFT code, with the learned potential PET-MAD choosing the steps (139 atoms): 1,292 s on 16 vCPUs (AMD EPYC).", "rev-vdW-DF2 relaxation of a slab in our DFT code (125 atoms): 186 s on 16 vCPUs (Intel Xeon).", "a run of our DFT code that needed more memory, 2 runs (125 to 139 atoms): 450 to 589 s each on 16 vCPUs (AMD EPYC, Intel Xeon).", "rev-vdW-DF2 single point on a slab in our DFT code, with a search for lower electronic states, 2 runs (125 to 139 atoms): 863 to 926 s each on 32 vCPUs (Intel Xeon).", "r²SCAN+rVV10 single point on a slab in our DFT code, with a search for lower electronic states, 2 runs (125 to 139 atoms): 405 to 1,801 s each on 16 vCPUs (AMD EPYC, Intel Xeon).", "optB88-vdW single point on a slab in our DFT code, with a search for lower electronic states, 2 runs (125 to 139 atoms): 155 to 175 s each on 16 vCPUs (AMD EPYC).", "RPBE single point on a slab in our DFT code, with a search for lower electronic states, 2 runs (125 to 139 atoms): 231 to 537 s each on 16 vCPUs (Intel Xeon).", "rev-vdW-DF2 single point on a slab in our DFT code, with a search for lower electronic states (125 atoms): 291 s on 16 vCPUs (Intel Xeon).", "searches for saddles and their ends with a learned potential, and not DFT (139 atoms): 27 s on one shared H100.", "rev-vdW-DF2 force constants of an adsorbate by finite differences in our DFT code, 3 runs (139 atoms): 1,250 to 3,512 s each on 16 vCPUs (AMD EPYC, Intel Xeon)."]}